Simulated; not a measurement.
{"formula": "ZnO", "space_group": "P6_3mc", "property": "point defect", "of": {"defect": "Ga on Zn's site"}, "method": {"name": "DD-RSH-CAM supercell at one k-point, with the atoms relaxed from where r²SCAN left them after a search in PBEsol, and corrected for its size, with r²SCAN's changes of energy in a larger supercell of 140 atoms", "program": "VASP 6.6.1, with our DFT code for the band gap and the permittivities, and pydefect 0.10.1 for the correction", "known_error": "Seventeen donors' levels were 0.19 eV from measured ones on average, but the six deeper than 0.1 eV were 0.4 off and the worst 1.7; those tests had no larger supercell and no relaxation in the hybrid. This method failed a later check on impurities of many sorts, though it would have passed without the cases in Ge. It missed 6 of 24 measured levels, and we allowed at most a fifth. With each missed one put at a band edge, it was off by 19% of the gap on average, and a guess of mid-gap by 28%. That leaves out 82 more, which it hadn't settled or hadn't been run for. Of the 17 in hosts other than Ge it missed 3, and was off by 14%, against that guess's 25%."}, "notes": ["Charges from +1 to −1 were calculated, in a supercell of 72 atoms whose images lie 9.7 Å apart. There, at one mean-value k-point, away from Γ, VASP relaxed eight defect structures with PBEsol, and then, with r²SCAN, the best at each charge that the defect held. A relaxation stops, often at its first step in the second functional, once it is predicted to gain under 4 meV more in the first or 8 meV in the second, and that gain is counted. One that runs out of steps may have up to 50 meV left. The size correction (after Kumagai and Oba) uses a static permittivity of 8.8 to 9.7 by axis.", "A DX centre isn't ruled out, since the search has missed that deep state of charge −1 in other such donors. Only the nearest neighbours are listed, so longer bonds may be left out.", "The remaining notes are on the crystal's structure and ground state.", "The gap of an oxide of Zn, Cd, In or tetravalent Sn in r²SCAN is often half the real one."], "caution": "Some of these results are doubtful; see the notes after them.", "structure": {"cell": {"a": 3.235, "c": 5.212}, "sites": [["Zn", "2b", "1/3", "2/3", 0], ["O", "2b", "1/3", "2/3", 0.3795]], "relaxed_in": "r²SCAN", "starting_structure": "a measured one from the Crystallography Open Database"}, "values": {"host_band_gap_eV": 3.92, "stable_charges": [1, 0], "further_charges_may_be_stable": true, "transition_levels": [{"charges": "+1/0", "above_valence_band_eV": 3.89, "below_conduction_band_eV": 0.03, "kind": "shallow donor"}]}, "measured": ["Measured on ZnO (P63mc): defect level below the conduction band 55 meV (for Ga, donor).", "Measured on ZnO (P63mc): defect level below the conduction band 54.5 meV (for Ga, donor, two-electron satellite photoluminescence).", "Measured on ZnO (P63mc): defect level below the conduction band 55 meV (for Ga, donor, Zn site).", "Measured on ZnO (P63mc): defect level below the conduction band 54.5 meV, or 0.0545 eV (for Ga, donor, Ga on Zn site, photoluminescence).", "Measured on ZnO (P63mc): defect level below the conduction band 50 meV (for Ga, donor, Zn site, approximate)."], "ground_state": {"method": "r²SCAN", "program": "our DFT code", "energy_above_hull_meV_per_atom": 0, "magnetic_order": "none"}, "notes_on_the_results": {"notes": ["VASP then relaxed the perfect cell and two of the defect's structures in DD-RSH-CAM, on the same lattice. The perfect cell's atoms moved by up to 0.01 Å, which gained 0.01 eV, and the defect's structures were given the same moves beforehand. The valence-band top is the perfect cell's highest level, moved by r²SCAN's step from its k-point to the true top, and the gap of 3.9 eV is DD-RSH-CAM's by our DFT code. DD-RSH-CAM's share of exact exchange falls from 100% at short range to 23% at long range, which is the inverse of the crystal's electronic permittivity, and is half way between at 0.3 Å.", "With r²SCAN, VASP also relaxed the states that are stable or nearly so in a larger supercell, of 140 atoms whose images lie 12.4 Å apart, and corrected them likewise. That changed their energies by −0.02 eV at +1. DD-RSH-CAM wasn't run in that cell, and its energies at those charges are given the same changes.", "As the Fermi level rises through the gap, the defect's charge goes from +1 to 0. (+1/0) is shallow: no deeper state of its electron was found, and a hydrogen-like model with a calculated band mass of 0.2 free-electron masses binds it by roughly 0.034 eV. No negative state was found to be stable in the gap.", "Counting from the valence-band top, the study from r²SCAN's energies, in HSE06's gap of 2.5 eV, has (+1/0) shallow, about 0.034 eV from the conduction-band bottom by a hydrogen-like model.", "At a charge of +1, it has 4 O at 1.85 Å, where Zn had 4 O at 1.97 Å.", "In DD-RSH-CAM some of the charge is in a band at a charge of 0, so that state is left out.", "The defect's own relaxation in DD-RSH-CAM gained 0.01 eV at +1.", "These further numbers aren't settled. A state at a charge of 0 isn't counted, since some of the charge is in a band. If it is counted, then by DD-RSH-CAM's own states, at +1 and 0, (+1/0) lies 0.19 eV inside the conduction band. The energy of so spread an electron depends on the cell. At its one k-point, the perfect crystal's lowest empty level lies 0.91 eV above the conduction-band bottom, and the electron gains up to 0.43 eV by exchange with itself.", "A shallow level's depth isn't the hybrid's own, since the model takes its mass and permittivity from the study in r²SCAN. In our tests on nine oxides of Zn, Cd or main-group metals, DD-RSH-CAM's gap was always wider than the measured one, by 0.7 eV on average. So this gap may be too wide, and levels may lie nearer one edge or both than is given."]}, "run_times": {"this_property": ["Our DFT code, r²SCAN DFPT permittivity and Born charges with their ground state (4 atoms, 600 k-points, 600-point k-mesh for the density and further k-points of its own for the field's response): 21 s on 4 vCPUs (Intel Xeon).", "Our DFT code, RPA@r²SCAN dielectric matrix at one q-point with its ground state (4 atoms, 18 k-points, 424 empty bands, 150 eV screening cutoff): 4 s on 4 vCPUs (Intel Xeon).", "Our DFT code, DD-RSH-CAM single point (4 atoms, 405 k-points): 11 s on 16 vCPUs (Intel Xeon).", "Our DFT code, DD-RSH-CAM's screened stand-in single point with band energies (4 atoms, 405 k-points, bands at 1 k-point): 10 s on 16 vCPUs (Intel Xeon).", "Our DFT code, r²SCAN single point (4 atoms, 245 k-points): 4 s on 4 vCPUs (Intel Xeon Platinum 8488C).", "Our DFT code, HSE06 single point with band energies (4 atoms, 405 k-points, bands at 1 k-point): 16 s on 16 vCPUs (AMD EPYC).", "Our DFT code, r²SCAN single point with band energies (4 atoms, 486 k-points, bands at 4 k-points): 6 s on 4 vCPUs (Intel Xeon Platinum 8488C).", "Our DFT code, r²SCAN DFPT Γ-point phonons, permittivity and Born charges with their ground state (4 atoms, 600 k-points, 600-point k-mesh for the density and further k-points of its own for the field's response): 44 s on 4 vCPUs (Intel Xeon).", "pydefect, finite-size charge corrections, 9 runs: 2 s each on 4 vCPUs, summing to 18 s.", "Its runs, timed or not, include those on the perfect crystal, and the semilocal search for the defect's structures."]}}